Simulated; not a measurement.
{"formula": "CuAg6Au5", "space_group": "Immm", "property": "relaxed structure and formation energy", "method": {"name": "r²SCAN", "program": "dft", "known_error": "On alloys and other crystals with few anions or none in our tests, it missed measured formation enthalpies by 0.05 eV per atom and volumes by 1.5% on average. Its competing phases and elements may have used any of our builds. Put on one zero, their energies agreed within 0.13 meV per atom in nine of ten, but about one magnetic run in fifty ended in another state."}, "notes": ["A learned potential took the relaxation's first steps, and DFT finished it. No distortion of lower symmetry was looked for, except any that an order of spins or orbitals brings, so the crystal may be unstable against one.", "The values with spin–orbit coupling rest on a further run, with no atom moved. All the others leave it out.", "The hull is built from a list of measured and predicted phases of these elements, in the same method. Most of those were relaxed by a learned potential and then loosely by DFT, which in a few left the potential's cell as it was.", "In our tests the cohesive energies of 22 transition metals missed by 0.4 eV per atom on average, and a compound carries its elements' errors in proportion.", "The states at the Fermi level are averaged over about 0.1 eV.", "A label such as Ag1 counts that element's sites, in the structure's order.", "The formation energy is relative to fcc Cu, fcc Ag and fcc Au.", "Our list of phases has no other structure of this formula, so none was compared."], "values": {"formation_energy_eV_per_atom": -0.046, "energy_above_hull_meV_per_atom": 25, "cohesive_energy_eV_per_atom": 3.23, "band_gap_eV": 0.0, "states_at_fermi_level_per_eV_per_atom": 0.26, "unenhanced_sommerfeld_coefficient_mJ_per_K2_per_mol_of_atoms": 0.61, "density_g_per_cm3": 13.86, "volume_Å3_per_atom": 16.93, "magnetic_order": "none", "formation_energy_with_spin_orbit_eV_per_atom": -0.045, "band_gap_with_spin_orbit_eV": 0.0, "states_at_fermi_level_with_spin_orbit_per_eV_per_atom": 0.27, "dimensions_of_bonding": 3, "is_polar": false, "nearest_neighbours_Å": {"Cu–Au": 2.8, "Ag–Au": 2.81, "Ag–Ag": 2.85, "Au–Au": 2.88}, "neighbours": {"Cu": "4 Au at 2.80 Å and 8 Ag (4 at 2.86 and 4 at 2.87 Å) [cuboctahedron]", "Ag1": "6 Au (2 at 2.81, 2 at 2.91 and 2 at 2.93 Å), 4 Ag at 2.85 Å and 2 Cu at 2.87 Å [cuboctahedron]", "Ag2": "4 Ag (2 at 2.85 and 2 at 2.89 Å), 1 Cu at 2.86 Å and 7 Au at 2.87 to 2.99 Å [cuboctahedron]", "Au1": "4 Au at 2.88 Å and 8 Ag (4 at 2.90 and 4 at 2.91 Å) [cuboctahedron]", "Au2": "8 Ag (2 at 2.88, 4 at 2.91 and 2 at 2.93 Å) and 4 Au (2 at 2.88 and 2 at 2.92 Å) [cuboctahedron]", "Au3": "2 Cu at 2.80 Å, 8 Ag (2 at 2.81, 4 at 2.87 and 2 at 2.99 Å) and 2 Au at 2.92 Å [cuboctahedron]"}, "lowest_mixture_of_other_formulas": [{"formula": "Ag4Au3", "space_group": "Immm", "share_of_atoms": 0.778, "formation_energy_eV_per_atom": -0.074, "structure_is_from": "Alexandria"}, {"formula": "AgAu", "space_group": "P4/mmm", "share_of_atoms": 0.111, "formation_energy_eV_per_atom": -0.079, "structure_is_by_analogy": true}, {"formula": "Cu3Au", "space_group": "Pm-3m", "share_of_atoms": 0.111, "formation_energy_eV_per_atom": -0.041, "structure_is_from": "the Materials Project"}], "energy_above_that_mixture_meV_per_atom": 25}, "structure": {"cell": {"a": 4.041, "b": 8.254, "c": 12.181}, "sites": [["Cu", "2a", 0, 0, 0], ["Ag", "4h", 0, 0.2531, 0.5], ["Ag", "8l", 0, 0.2471, 0.165], ["Au", "2d", 0.5, 0, 0.5], ["Au", "4i", 0, 0, 0.3315], ["Au", "4j", 0.5, 0, 0.1587]], "relaxed_in": "r²SCAN", "before_relaxation": {"source": "a calculated one from the Alexandria database", "space_group": "Immm", "cell": {"a": 4.119, "b": 8.317, "c": 12.326}, "sites": [["Cu", "2a", 0, 0, 0], ["Ag", "4h", 0, 0.2537, 0.5], ["Ag", "8l", 0, 0.2469, 0.1651], ["Au", "2d", 0.5, 0, 0.5], ["Au", "4i", 0, 0, 0.3323], ["Au", "4j", 0.5, 0, 0.1602]]}}, "notes_on_the_results": {"notes": ["No lower state came from starting with parallel spins."]}, "run_times": {"relaxation_and_ground_state": ["The learned potential PET-MAD, first guess at the structure, which DFT may not use (12 atoms): 11 s on 4 vCPUs (Intel Xeon).", "r²SCAN single point, 5 runs (12 atoms): from 9 s (48 k-points, spin-polarised) to 28 s (144 k-points, spin-polarised, light settings) on 4 vCPUs, summing to 94 s.", "r²SCAN relaxation, 2 runs (12 atoms): 6 s (189 k-points, 5 steps) and 18 s (432 k-points, 4 steps) on 16 vCPUs.", "r²SCAN single point with band energies (12 atoms, 288 k-points, bands at 193 k-points): 26 s on 16 vCPUs (Intel Xeon).", "r²SCAN single point with density of states (12 atoms, 128 k-points, 1,024-point k-mesh for the density of states): 12 s on 16 vCPUs (AMD EPYC).", "r²SCAN+SOC single point with density of states (12 atoms, 128 k-points, 1,024-point k-mesh for the density of states): 56 s on 16 vCPUs (Intel Xeon).", "Together these used 38 vCPU-minutes."]}}